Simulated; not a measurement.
{"formula": "La10Si8O3", "space_group": "P6/mmm", "property": "electron–phonon coupling and superconductivity", "method": {"name": "An attempt at harmonic phonons and their coupling to the electrons by linear response in r²SCAN, without spin–orbit coupling", "program": "dft", "known_error": "In our tests, several metals that have been made had an imaginary phonon in PBEsol, and of the 48 that didn't, three had one in r²SCAN."}, "values": {"electron_phonon_coupling_lambda": null, "superconducting_temperature_K": null}, "structure": {"cell": {"a": 10.982, "c": 4.679}, "sites": [["La", "1a", 0, 0, 0], ["La", "3g", 0.5, 0, 0.5], ["La", "6l", 0.2097, 0.4194, 0], ["Si", "2d", "1/3", "2/3", 0.5], ["Si", "6k", 0.2172, 0, 0.5], ["O", "3f", 0.5, 0, 0]], "relaxed_in": "r²SCAN", "starting_structure": "a measured one from the Crystallography Open Database"}, "ground_state": {"method": "r²SCAN", "program": "dft", "energy_above_hull_meV_per_atom": 8, "magnetic_order": "none"}, "notes_on_the_results": {"notes": ["No value is given. In r²SCAN it has an imaginary harmonic phonon, of 9.2i meV at Γ. The crystal may distort, or be held by its atoms' own motion, or the functional may be wrong. Over the two modes of that frequency, O has 94% of the atoms' mean square displacement. That displacement is 100% in the plane of a and b. Of the mean square motion between O and its nearest neighbours (La), nearly all is across the bonds. The run stops at the first phonon past about 2.5i meV, so any that it hadn't reached may be more strongly imaginary."]}, "run_times": {"this_property": ["r²SCAN single point (21 atoms, 45 k-points): 14 s on 4 vCPUs (AMD EPYC).", "r²SCAN single point (21 atoms, 275 k-points): 16 s on 16 vCPUs (AMD EPYC).", "r²SCAN relaxation (21 atoms, 128 k-points, 2 steps): 12 s on 16 vCPUs (AMD EPYC).", "r²SCAN DFPT electron–phonon coupling with its ground state, Boltzmann resistivity and Eliashberg equations, stopped early after an imaginary phonon (21 atoms, 96 k-points, 12-point q-mesh): 24 min on 60 vCPUs (Intel Xeon).", "Together these used 24 vCPU-hours."]}}